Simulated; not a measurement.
{"formula": "GaSBr7", "space_group": "Pc", "property": "relaxed structure and formation energy", "method": {"name": "r²SCAN+rVV10", "program": "dft", "known_error": "On crystals of molecules or chains in our tests, it missed measured formation enthalpies by 0.07 eV per atom and volumes by 3% on average. Its competing phases and elements may have used any of our builds. Put on one zero, their energies agreed within 0.13 meV per atom in nine of ten, but about one magnetic run in fifty ended in another state."}, "notes": ["The hull is built from a list of measured and predicted phases of these elements, in the same method. Most of those were relaxed by a learned potential and then loosely by DFT, which in a few left the potential's cell as it was.", "The cohesive energy is relative to free atoms, and not to free molecules.", "A label such as Br1 counts that element's sites, in the structure's order.", "Our list of phases has no other structure of this formula, so none was compared.", "In a crystal of molecules, the gap in r²SCAN+rVV10 was typically 35 to 45% narrower than by G₀W₀ in our tests."], "caution": "Some of these results are doubtful; see the notes after them.", "values": {"formation_energy_eV_per_atom": -0.452, "energy_above_hull_meV_per_atom": 0, "cohesive_energy_eV_per_atom": 2.28, "band_gap_eV": 2.41, "gap_is_direct": false, "least_direct_gap_eV": 2.47, "density_g_per_cm3": 3.76, "volume_Å3_per_atom": 32.44, "magnetic_order": "none", "dimensions_of_bonding": 0, "is_polar": true, "nearest_neighbours_Å": {"S–Br": 2.22, "Ga–Br": 2.32}, "neighbours": {"Ga": "4 Br (1 at 2.32, 1 at 2.33 and 2 at 2.35 Å) [GaBr₄ tetrahedron]", "S": "3 Br (2 at 2.22 and 1 at 2.24 Å)", "Br1, Br3 and Br4": "1 S at 2.22 to 2.24 Å", "Br2, Br5, Br6 and Br7": "1 Ga at 2.32 to 2.35 Å"}, "lowest_mixture_of_other_formulas": [{"formula": "SBr4", "space_group": "Ama2", "share_of_atoms": 0.556, "formation_energy_eV_per_atom": -0.045, "structure_is_by_analogy": true}, {"formula": "GaBr3", "space_group": "P2_1/c", "share_of_atoms": 0.444, "formation_energy_eV_per_atom": -0.912, "structure_is_from": "the Materials Project"}], "energy_above_that_mixture_meV_per_atom": -21}, "structure": {"cell": {"a": 7.198, "b": 6.559, "c": 12.656, "beta": 102.28}, "sites": [["Ga", "2a", 0, 0.0026, 0], ["S", "2a", 0.3594, 0.4074, 0.153], ["Br", "2a", 0.2966, 0.3773, 0.7758], ["Br", "2a", 0.2978, 0.0693, 0.9589], ["Br", "2a", 0.535, 0.169, 0.2548], ["Br", "2a", 0.5829, 0.4376, 0.5859], ["Br", "2a", 0.7618, 0.1647, 0.8716], ["Br", "2a", 0.9526, 0.3491, 0.4891], ["Br", "2a", 0.997, 0.1333, 0.1701]], "relaxed_in": "r²SCAN+rVV10", "before_relaxation": {"source": "a calculated one from the Open Quantum Materials Database", "space_group": "Pc", "cell": {"a": 7.285, "b": 6.846, "c": 13.785, "beta": 102.86}, "sites": [["Ga", "2a", 0, 0.0018, 0], ["S", "2a", 0.3546, 0.4121, 0.176], ["Br", "2a", 0.2911, 0.3892, 0.7933], ["Br", "2a", 0.2929, 0.0986, 0.9663], ["Br", "2a", 0.5347, 0.1751, 0.2673], ["Br", "2a", 0.5651, 0.4254, 0.6134], ["Br", "2a", 0.7618, 0.1389, 0.8688], ["Br", "2a", 0.9605, 0.338, 0.502], ["Br", "2a", 0.9708, 0.1355, 0.1528]]}}, "notes_on_the_results": {"notes": ["DFT reaches this structure both by itself and after a learned potential has taken the relaxation's first steps. No distortion of lower symmetry was looked for, except any that an order of spins or orbitals brings, so the crystal may be unstable against one.", "The crystal's relaxation moved far from the starting structure.", "The strongest bonds, judged by their lengths, form separate GaBr₄ and SBr₃ groups, and the shortest contact between those is Br–Br at 2.94 Å.", "The formation energy is relative to α-Ga, orthorhombic S₈ and solid Br₂.", "No moments survive from a start with parallel spins.", "The band gap is indirect, from a point near k = (0.13, 0.2, 0) to a point near k = (0.5, 0.2, 0). The least direct gap lies at the zone-boundary point k = (0.5, 0, 0). Here k is in the reciprocal axes of the conventional cell."]}, "run_times": {"relaxation_and_ground_state": ["The learned potential PET-MAD, first guess at the structure, which DFT may not use (18 atoms): 14 s on 4 vCPUs (Intel Xeon).", "r²SCAN+rVV10 single point, 2 runs (18 atoms, 18 k-points, spin-polarised): 16 to 17 s each on 16 vCPUs (Intel Xeon).", "r²SCAN+rVV10 relaxation, 4 runs (18 atoms): from 6 s (12 k-points, 2 steps) to 26 s (18 k-points, 9 steps) on 16 vCPUs (Intel Xeon), summing to 71 s.", "r²SCAN+rVV10 single point with band energies, 2 runs (18 atoms, 18 k-points): 17 s (bands at 49 k-points) and 99 s (bands at 71 k-points) on 16 vCPUs (Intel Xeon).", "Together these used 60 vCPU-minutes."]}}